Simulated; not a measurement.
{"formula": "Zr3Pd4", "space_group": "R-3", "property": "surface energy and work function", "of": {"face": "(1 0 -1 1)", "terminations": ["Pd, with Zr2Pd at 0.38 Å beneath it as cut", "Pd, with Zr at 0.14 Å beneath it as cut"]}, "method": {"name": "r²SCAN on a slab", "program": "dft", "known_error": "In our r²SCAN tests, work functions were 0.2 eV too low on average and up to 0.7 (37 faces of 16 crystals), and five elements' mean surface energies within 21% of measurement; compounds' are untested."}, "notes": ["The surface stress is rough: in our test on one face of a metal, it went from 0.8 to 1.9 N/m with the mesh and the thickness.", "The slab's two sides differ, so its energy and stress are their means, and any pair of numbers is in the order of the terminations.", "The slab is bare and stoichiometric. A learned potential (PET-OMat) chose its cut and starting positions, from which r²SCAN relaxed it, with its middle held. A reconstruction may have been missed, and no other thickness was tried."], "values": {"mean_surface_energy_J_per_m2": 1.81, "work_function_eV": [4.15, 3.66], "mean_tensile_surface_stress_averaged_over_directions_N_per_m": 1.6, "outer_atoms_move_out_from_slab_middle_A": [{"Pd": -0.14}, {"Pd": -0.27}]}, "structure": {"cell": {"a": 12.562, "c": 5.549}, "sites": [["Zr", "18f", 0.0426, 0.2164, 0.2236], ["Pd", "3a", 0, 0, 0], ["Pd", "3b", 0, 0, 0.5], ["Pd", "18f", 0.054, 0.2695, 0.7078]], "relaxed_in": "r²SCAN", "starting_structure": "a calculated one from the Materials Project", "slab": {"atoms": 42, "thickness_A": 14.8, "surface_cell": {"a": 7.48, "b": 7.48, "gamma": 114.1}}}, "ground_state": {"method": "r²SCAN", "program": "dft", "energy_above_hull_meV_per_atom": 19, "magnetic_order": "none"}, "notes_on_the_results": {"notes": ["The cut breaks 29.3 Zr–Pd (2.70 to 3.07 Å), 11.7 Zr–Zr (3.52 to 3.62 Å) and 9.8 Pd–Pd (2.77 to 3.31 Å) bonds per nm², for the two new faces together.", "Another cut of this face gives 1.81 J/m², as the mean of its two sides.", "Another cut of this face gives 1.82 J/m²."]}, "run_times": {"this_property": ["The learned potential PET-OMat, first guess at the structure, which DFT may not use (14 atoms): 8 s on 4 vCPUs (AMD EPYC).", "The learned potential PET-OMat, screening and relaxations of candidate slabs, 3 runs (at most 112 atoms): from 67 s (1 face) to 5.9 min (13 faces) on 16 vCPUs (AMD EPYC), summing to 8.9 min.", "r²SCAN relaxation in a fixed cell, 6 runs (cell with vacuum): from 95 s (28 atoms, 35 k-points, 4 steps) to 6.1 min (84 atoms, 15 k-points, 7 steps) on 16 vCPUs, summing to 25 min.", "r²SCAN single point, 11 runs: from 39 s (14 atoms, 840 k-points) to 4.2 min (84 atoms, 32 k-points, cell with vacuum) on 16 vCPUs, summing to 23 min.", "Together these used 15 vCPU-hours.", "These runs were for 6 cuts of its faces together."]}}